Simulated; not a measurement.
{"formula": "Ni15SnGe4", "space_group": "P4/mmm", "property": "magnetic ground state among collinear orders", "method": {"name": "r²SCAN", "program": "dft", "known_error": "On metals of V to Ni other than oxides and halides in our tests, it told rightly whether a magnet has a net moment or is an antiferromagnet in 82 of 96, made strong magnets' net moments 14% too large on average, and gave moments to 13 of 22 that have no magnetic order. Its competing phases and elements may have used any of our builds. Put on one zero, their energies agreed within 0.13 meV per atom in nine of ten, but about one magnetic run in fifty ended in another state."}, "notes": ["The moments are spins alone, and a site's is that within a sphere whose radius is about 0.4 of its atom's shortest bond.", "A label such as Ni2 counts that element's sites, in the structure's order.", "The values with spin–orbit coupling rest on a further run, with no atom moved and the spins started along c. All the others leave it out."], "caution": "Some of these results are doubtful; see the notes after them.", "structure": {"cell": {"a": 3.57, "c": 17.775}, "sites": [["Ni", "1a", 0, 0, 0], ["Ni", "2e", 0, 0.5, 0.5], ["Ni", "2g", 0, 0, 0.2056], ["Ni", "2g", 0, 0, 0.4018], ["Ni", "4i", 0, 0.5, 0.108], ["Ni", "4i", 0, 0.5, 0.3036], ["Sn", "1c", 0.5, 0.5, 0], ["Ge", "2h", 0.5, 0.5, 0.205], ["Ge", "2h", 0.5, 0.5, 0.4017]], "relaxed_in": "r²SCAN", "starting_structure": "a calculated one from the Alexandria database"}, "values": {"magnetic_order": "ferromagnetic", "kind_of_order_is_decided_in_this_method": false, "net_moment_μB_per_formula_unit": 0.64, "magnetisation_T": 0.033, "site_moments_μB": {"Ni2": 0.07, "Ni3": 0.06, "Ni4": 0.09, "Ni5": 0.04, "Ni6": 0.04}, "spin_polarisation_at_fermi_level_percent": -41, "with_spin_orbit": {"net_spin_moment_μB_per_formula_unit": 0.49}, "without_it_on_the_same_k_points": {"net_spin_moment_μB_per_formula_unit": 0.5}, "list_of_orders": [{"order": "parallel spins", "energy_meV_per_magnetic_atom": 0}, {"order": "no moments", "energy_meV_per_magnetic_atom": 0.7}]}, "ground_state": {"method": "r²SCAN", "program": "dft", "energy_above_hull_meV_per_atom": 7}, "notes_on_the_results": {"notes": ["By their coarse meshes of k-points, the list's energies can be several meV off.", "The polarisation is averaged over about 0.1 eV, and is negative since it favours the minority spin.", "The magnetic order is undecided, since the lowest states are too close to rank with confidence. One of them has no moments, and the values are for another. DFT often gives a metal weak moments that the real one lacks, so this one's may not be real.", "This is the lowest state found from 11 collinear starts. The list's distances and energies, per magnetic atom, are from rougher runs with fewer k-points, on the structure relaxed from parallel spins. With the full k-points, and relaxed only where that promised a gain, the best other state lies 0.8 meV per magnetic atom higher. The atoms that count as magnetic here are 2/5 of the Ni."]}}